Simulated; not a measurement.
{"formula": "SrPt2GeSi", "space_group": "P4/nmm", "property": "plasma frequency and Fermi velocity", "method": {"name": "r²SCAN", "program": "The DFT code and BoltzTraP2 26.3.1", "known_error": "In our tests on 28 metals, its plasma frequencies missed the measured ones by 13% in the median and were mostly too high, most of all in the magnets Fe and FeSn, at 1.7 and 2.6 times the measured."}, "notes": ["BoltzTraP2 interpolated the bands from 276 irreducible k-points. The sums over the Fermi surface are at 300 K, without spin–orbit coupling. The plasma frequency is Drude's, unscreened. All electrons are taken to have one mean free path λ, which isn't calculated. Correlations that make electrons heavier are left out."], "caution": "The crystal's structure or ground state is in some doubt; see the notes after the results.", "structure": {"origin_choice": 2, "cell": {"a": 4.32, "c": 10.191}, "sites": [["Sr", "2c", 0.25, 0.25, 0.2561], ["Pt", "2a", 0.75, 0.25, 0], ["Pt", "2c", 0.25, 0.25, 0.614], ["Ge", "2c", 0.25, 0.25, 0.8683], ["Si", "2b", 0.75, 0.25, 0.5]], "relaxed_in": "r²SCAN", "starting_structure": "a calculated one from the Open Quantum Materials Database"}, "values": {"plasma_frequency_eV": 4.84, "rms_fermi_velocity_1e5_m_per_s": 6.47, "resistivity_times_mean_free_path_1e-16_ohm_m2": 13.9, "lowest_plasma_frequency_eV": 1.88, "highest_plasma_frequency_eV": 5.78, "resistivity_times_mean_free_path_along_best_axis_1e-16_ohm_m2": 9.77, "resistivity_times_mean_free_path_along_worst_axis_1e-16_ohm_m2": 89.2}, "ground_state": {"method": "r²SCAN", "program": "dft", "energy_above_hull_meV_per_atom": 20, "magnetic_order": "none"}, "notes_on_the_results": {"notes": ["The plasma frequency is 5.78 eV in the ab plane and 1.88 along c, with a root mean square of 4.84. On their own k-mesh, these sums have 0.41 states per eV and atom at the Fermi level.", "The resistivity times λ is 9.77 × 10⁻¹⁶ Ω m² in the ab plane and 89.2 along c, with a harmonic mean of 13.9.", "The remaining notes are on the crystal's structure and ground state.", "Another structure of this formula, one from OQMD in space group P4/nmm too but with its atoms arranged differently, lies 9 meV per atom below the crystal."]}, "run_times": {"this_property": ["r²SCAN single point with band energies (10 atoms, 256 k-points, bands at 50 k-points): 21 s on 4 vCPUs (AMD EPYC).", "r²SCAN single point with band energies, 4 runs (10 atoms, 256 k-points): from 11 s (bands at 126 k-points) to 15 s (bands at 320 k-points) on 16 vCPUs (AMD EPYC), summing to 54 s.", "BoltzTraP2, band interpolation and Boltzmann transport, 3 runs (10 atoms): from 5 s (7 bands, 50 irreducible k-points) to 9 s (7 bands, 276 irreducible k-points) on 4 vCPUs (AMD EPYC), summing to 22 s.", "Together these used 17 vCPU-minutes."]}}